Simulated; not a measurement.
{"formula": "BaInAlTe4", "space_group": "P4/nbm", "property": "vacancy", "of": {"defect": "In vacancy", "charge": 0}, "method": {"name": "r²SCAN+rVV10 supercell, relaxed in a fixed cell", "program": "dft", "known_error": "In 25 pure metals the vacancy's energy was 0.3 eV from the measured one on average and up to 1.1 eV off, and five vacancies other than O's in compounds with a gap were 0.2 to 1.1 eV too low; no alloy or metallic compound was checked, and of magnetic compounds only two oxides, whose O vacancies were 0.3 and 0.9 eV too high."}, "notes": ["It is in a supercell of 84 atoms that repeats every 12.2 Å.", "In the compound the chemical potential of In is at most its element's, and wherever it is lower, the vacancy costs less by as much.", "Only the neutral defect was calculated, though in a crystal with a gap a charged one may cost less.", "The values leave out spin–orbit coupling.", "The remaining notes are on the crystal's structure and ground state.", "The gap in r²SCAN+rVV10 is typically 20 to 30% too narrow, by our tests.", "With spin–orbit coupling a gap in r²SCAN+rVV10 is usually too narrow, so it needn't be nearer the real one than the gap without."], "structure": {"origin_choice": 2, "cell": {"a": 8.606, "c": 7.01}, "sites": [["Ba", "2a", 0.25, 0.25, 0], ["In", "2d", 0.75, 0.25, 0.5], ["Al", "2c", 0.75, 0.25, 0], ["Te", "8m", 0.0786, 0.9214, 0.2345]], "relaxed_in": "r²SCAN+rVV10", "starting_structure": "a calculated one, made by putting other elements into a structure from the Materials Project or the Crystallography Open Database and relaxing it with the learned potential PET-OMat"}, "values": {"formation_energy_with_its_atom_put_in_its_element_eV": 3.35, "the_same_with_no_atom_moved_eV": 4.08, "element_as": "fcc In (space group Fm-3m)", "change_of_net_moment_muB": null}, "ground_state": {"method": "r²SCAN+rVV10", "program": "dft", "energy_above_hull_meV_per_atom": 3, "magnetic_order": "none"}, "notes_on_the_results": {"notes": ["Relaxing moves the nearest atoms: 4 Te by between 0.65 Å inwards and 0.01 Å outwards. The only distance that shortens by 0.4 Å or more, to under 3.6 Å, is Te–Te, from 4.17 to 2.83 Å.", "It has no moment in this cell, where both spins share an odd number of electrons equally, though a lone vacancy would have at least one unpaired. The crystal's gap in r²SCAN+rVV10 is 1.30 eV, and the vacancy leaves 1.0 electrons in it, about 0.5 eV above the valence band, and 1.0 empty states in it, about 0.5 eV above the valence band. Further filled levels lie up to about 0.1 eV above the valence band.", "A learned potential (PET-OMat) gave DFT its first guess. It also pushed the atoms around this vacancy to look for other minima, and the lowest that it reached in that way led DFT to the form that counts. Such a search can miss a still lower one. Three further starting structures for DFT had a new bond between two of the vacancy's anions, or one anion moved into the empty site. Those gave no clearly lower form. Also relaxed: the same site from its first guess, 0.25 eV higher (its largest move is Te's 0.49 Å, its shortest new contact is Te–Te at 3.20 Å and its highest filled level lies about 0.6 eV above the valence band); the same site from a starting structure with bonded anions, 0.38 eV higher (its largest move is Te's 0.94 Å, its shortest new contact is Te–Te at 2.86 Å and its highest filled level lies about 0.3 eV above the valence band); the same site from the undistorted crystal, 0.48 eV higher (its largest move is Te's 0.22 Å)."]}, "run_times": {"this_property": ["The learned potential PET-OMat, relaxations of a supercell with a vacancy (83 atoms, 1 defect position): 32 s on 16 vCPUs (Intel Xeon).", "r²SCAN+rVV10 relaxation in a fixed cell, 10 runs (4 k-points): from 80 s (83 atoms, 8 steps) to 4.4 min (83 atoms, spin-polarised, 5 steps) on 16 vCPUs (Intel Xeon), summing to 23 min.", "r²SCAN+rVV10 single point, 14 runs (83 atoms): from 37 s (4 k-points) to 3.3 min (4 k-points, spin-polarised) on 16 vCPUs (Intel Xeon), summing to 25 min.", "r²SCAN+rVV10 single point, 2 runs (14 atoms): 12 s (24 k-points) and 14 s (48 k-points) on 4 vCPUs (Intel Xeon 6975P-C).", "Together these used 13 vCPU-hours.", "Its runs, timed or not, include those on the perfect crystal, but not any shared ones behind its element's energy."]}}